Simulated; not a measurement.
{"series": "infrared bands: dissociative adsorption, as the face changes (reaction: SiH₂Cl₂(g) → SiH₂Cl* + Cl*; crystal: Si; cover of the other sites: H)", "what_changes": "the face", "about": "These values are gathered from the members' own records, and the series may have further members that aren't given here. A pair of members is compared in the methods that have both. The methods disagree on it if two put it in opposite orders, each by more than any stated margin, and it's otherwise too close to tell if one is within that margin. Signs are counted likewise. A percentage is null where the mean size is within the margin. Agreement between methods doesn't show that they're right.", "quantities": [{"quantity": "the harmonic wavenumber of the mean M–H stretch of MH₂, after the step, in cm⁻¹", "methods_and_checks": ["Plane-wave PAW DFT on slabs in VASP 6.6.1, with each method's force constants at its own minimum, for the atoms around the named group alone. In the quantity's name, M stands for an added group's central atom, A for one of the face's own atoms other than C, N, O or a chalcogen, and Hal for a halogen. A mean is over r²SCAN+rVV10's modes of that motion, by our code's assignment, whatever their phase or intensity, so neither it nor a highest mode need be where a member's band peaks. The other methods' modes are matched to those. Anharmonicity, which these values lack, lowers a stretch of H by about 4%, or more if it's hydrogen-bonded. Against 31 measured bands of groups on semiconductors, r²SCAN+rVV10's wavenumbers (with anharmonicity for stretches of H, and otherwise harmonic) are a median 0.6% off, or 12 cm⁻¹, with 12 too high. 30 are within 6%, and the worst is 7% off. Of 23 differences of 20 cm⁻¹ or more between like bands, 23 have the right sign, and their median error is 30%. That passed our marks, which were a median of 2.5%, nine in ten within 6%, four signs in five, and differences to 50%."], "members": [{"member": "(001)-2×1, at the two atoms of one dimer (bare Si and bare Si)", "note": "Here it's the mean Si–H stretch of SiH₂ on Cl and Si.", "r²SCAN+rVV10": 2209.0, "rev-vdW-DF2": 2138.0, "PBEsol": 2139.0}, {"member": "(110), at two bonded surface atoms (bare Si and bare Si)", "note": "Here it's the mean Si–H stretch of SiH₂ on Cl and Si.", "r²SCAN+rVV10": 2230.0, "rev-vdW-DF2": 2158.0, "PBEsol": 2147.0}, {"member": "(111), at two neighbouring top atoms (bare Si and bare Si)", "note": "Here it's the mean Si–H stretch of SiH₂ on Cl and Si.", "r²SCAN+rVV10": 2215.0, "rev-vdW-DF2": 2141.0, "PBEsol": 2141.0}], "agreement": {"margin": 10.0, "all methods": {"on_each_member's_sign": {"agree": 3, "disagree": 0}, "on_each_pair's_order": {"agree": 0, "disagree": 0, "too_close_to_tell": 3}}, "rev-vdW-DF2 against r²SCAN+rVV10": {"on_each_member's_sign": {"agree": 3, "disagree": 0}, "on_each_pair's_order": {"agree": 2, "disagree": 0, "too_close_to_tell": 1}, "mean_difference": -72.3, "mean_absolute_difference_as_percent_of_the_mean_size": 3.3, "mean_absolute_difference_in_changes_between_members_as_percent_of_their_mean_size": 14.3}, "PBEsol against r²SCAN+rVV10": {"on_each_member's_sign": {"agree": 3, "disagree": 0}, "on_each_pair's_order": {"agree": 0, "disagree": 0, "too_close_to_tell": 3}, "mean_difference": -75.7, "mean_absolute_difference_as_percent_of_the_mean_size": 3.4, "mean_absolute_difference_in_changes_between_members_as_percent_of_their_mean_size": 61.9}}}, {"quantity": "the harmonic wavenumber of the mean scissor of MH₂, after the step, in cm⁻¹", "methods_and_checks": ["Plane-wave PAW DFT on slabs in VASP 6.6.1, with each method's force constants at its own minimum, for the atoms around the named group alone. In the quantity's name, M stands for an added group's central atom, A for one of the face's own atoms other than C, N, O or a chalcogen, and Hal for a halogen. A mean is over r²SCAN+rVV10's modes of that motion, by our code's assignment, whatever their phase or intensity, so neither it nor a highest mode need be where a member's band peaks. The other methods' modes are matched to those. Anharmonicity, which these values lack, lowers a stretch of H by about 4%, or more if it's hydrogen-bonded. Against 31 measured bands of groups on semiconductors, r²SCAN+rVV10's wavenumbers (with anharmonicity for stretches of H, and otherwise harmonic) are a median 0.6% off, or 12 cm⁻¹, with 12 too high. 30 are within 6%, and the worst is 7% off. Of 23 differences of 20 cm⁻¹ or more between like bands, 23 have the right sign, and their median error is 30%. That passed our marks, which were a median of 2.5%, nine in ten within 6%, four signs in five, and differences to 50%."], "members": [{"member": "(001)-2×1, at the two atoms of one dimer (bare Si and bare Si)", "note": "Here it's the mean scissor of SiH₂ on Cl and Si.", "r²SCAN+rVV10": 927.0, "rev-vdW-DF2": 895.0, "PBEsol": 876.0}, {"member": "(110), at two bonded surface atoms (bare Si and bare Si)", "note": "Here it's the mean scissor of SiH₂ on Cl and Si.", "r²SCAN+rVV10": 920.0, "rev-vdW-DF2": 884.0, "PBEsol": 861.0}, {"member": "(111), at two neighbouring top atoms (bare Si and bare Si)", "note": "Here it's the mean scissor of SiH₂ on Cl and Si.", "r²SCAN+rVV10": 928.0, "rev-vdW-DF2": 894.0, "PBEsol": 872.0}], "agreement": {"margin": 10.0, "all methods": {"on_each_member's_sign": {"agree": 3, "disagree": 0}, "on_each_pair's_order": {"agree": 0, "disagree": 0, "too_close_to_tell": 3}}, "rev-vdW-DF2 against r²SCAN+rVV10": {"on_each_member's_sign": {"agree": 3, "disagree": 0}, "on_each_pair's_order": {"agree": 0, "disagree": 0, "too_close_to_tell": 3}, "mean_difference": -34.0, "mean_absolute_difference_as_percent_of_the_mean_size": 3.7, "mean_absolute_difference_in_changes_between_members_as_percent_of_their_mean_size": null}, "PBEsol against r²SCAN+rVV10": {"on_each_member's_sign": {"agree": 3, "disagree": 0}, "on_each_pair's_order": {"agree": 0, "disagree": 0, "too_close_to_tell": 3}, "mean_difference": -55.3, "mean_absolute_difference_as_percent_of_the_mean_size": 6.0, "mean_absolute_difference_in_changes_between_members_as_percent_of_their_mean_size": null}}}, {"quantity": "the harmonic wavenumber of the highest heavy-atom stretch of Hal on A, after the step, in cm⁻¹", "methods_and_checks": ["Plane-wave PAW DFT on slabs in VASP 6.6.1, with each method's force constants at its own minimum, for the atoms around the named group alone. In the quantity's name, M stands for an added group's central atom, A for one of the face's own atoms other than C, N, O or a chalcogen, and Hal for a halogen. A mean is over r²SCAN+rVV10's modes of that motion, by our code's assignment, whatever their phase or intensity, so neither it nor a highest mode need be where a member's band peaks. The other methods' modes are matched to those. Anharmonicity, which these values lack, lowers a stretch of H by about 4%, or more if it's hydrogen-bonded. Against 31 measured bands of groups on semiconductors, r²SCAN+rVV10's wavenumbers (with anharmonicity for stretches of H, and otherwise harmonic) are a median 0.6% off, or 12 cm⁻¹, with 12 too high. 30 are within 6%, and the worst is 7% off. Of 23 differences of 20 cm⁻¹ or more between like bands, 23 have the right sign, and their median error is 30%. That passed our marks, which were a median of 2.5%, nine in ten within 6%, four signs in five, and differences to 50%."], "members": [{"member": "(001)-2×1, at the two atoms of one dimer (bare Si and bare Si)", "note": "Here it's the highest heavy-atom stretch of Cl on Si.", "r²SCAN+rVV10": 526.0, "rev-vdW-DF2": 503.0, "PBEsol": 516.0}, {"member": "(110), at two bonded surface atoms (bare Si and bare Si)", "note": "Here it's the highest heavy-atom stretch of Cl on Si.", "r²SCAN+rVV10": 522.0, "rev-vdW-DF2": 502.0, "PBEsol": 511.0}, {"member": "(111), at two neighbouring top atoms (bare Si and bare Si)", "note": "Here it's the highest heavy-atom stretch of Cl on Si.", "r²SCAN+rVV10": 513.0, "rev-vdW-DF2": 491.0, "PBEsol": 506.0}], "agreement": {"margin": 10.0, "all methods": {"on_each_member's_sign": {"agree": 3, "disagree": 0}, "on_each_pair's_order": {"agree": 0, "disagree": 0, "too_close_to_tell": 3}}, "rev-vdW-DF2 against r²SCAN+rVV10": {"on_each_member's_sign": {"agree": 3, "disagree": 0}, "on_each_pair's_order": {"agree": 1, "disagree": 0, "too_close_to_tell": 2}, "mean_difference": -21.7, "mean_absolute_difference_as_percent_of_the_mean_size": 4.2, "mean_absolute_difference_in_changes_between_members_as_percent_of_their_mean_size": null}, "PBEsol against r²SCAN+rVV10": {"on_each_member's_sign": {"agree": 3, "disagree": 0}, "on_each_pair's_order": {"agree": 0, "disagree": 0, "too_close_to_tell": 3}, "mean_difference": -9.33, "mean_absolute_difference_as_percent_of_the_mean_size": 1.8, "mean_absolute_difference_in_changes_between_members_as_percent_of_their_mean_size": null}}}, {"quantity": "the harmonic wavenumber of the highest heavy-atom stretch of Hal on M, after the step, in cm⁻¹", "methods_and_checks": ["Plane-wave PAW DFT on slabs in VASP 6.6.1, with each method's force constants at its own minimum, for the atoms around the named group alone. In the quantity's name, M stands for an added group's central atom, A for one of the face's own atoms other than C, N, O or a chalcogen, and Hal for a halogen. A mean is over r²SCAN+rVV10's modes of that motion, by our code's assignment, whatever their phase or intensity, so neither it nor a highest mode need be where a member's band peaks. The other methods' modes are matched to those. Anharmonicity, which these values lack, lowers a stretch of H by about 4%, or more if it's hydrogen-bonded. Against 31 measured bands of groups on semiconductors, r²SCAN+rVV10's wavenumbers (with anharmonicity for stretches of H, and otherwise harmonic) are a median 0.6% off, or 12 cm⁻¹, with 12 too high. 30 are within 6%, and the worst is 7% off. Of 23 differences of 20 cm⁻¹ or more between like bands, 23 have the right sign, and their median error is 30%. That passed our marks, which were a median of 2.5%, nine in ten within 6%, four signs in five, and differences to 50%."], "members": [{"member": "(001)-2×1, at the two atoms of one dimer (bare Si and bare Si)", "note": "Here it's the highest heavy-atom stretch of Cl on Si.", "r²SCAN+rVV10": 542.0, "rev-vdW-DF2": 520.0, "PBEsol": 534.0}, {"member": "(110), at two bonded surface atoms (bare Si and bare Si)", "note": "Here it's the highest heavy-atom stretch of Cl on Si.", "r²SCAN+rVV10": 544.0, "rev-vdW-DF2": 521.0, "PBEsol": 533.0}, {"member": "(111), at two neighbouring top atoms (bare Si and bare Si)", "note": "Here it's the highest heavy-atom stretch of Cl on Si.", "r²SCAN+rVV10": 543.0, "rev-vdW-DF2": 519.0, "PBEsol": 533.0}], "agreement": {"margin": 10.0, "all methods": {"on_each_member's_sign": {"agree": 3, "disagree": 0}, "on_each_pair's_order": {"agree": 0, "disagree": 0, "too_close_to_tell": 3}}, "rev-vdW-DF2 against r²SCAN+rVV10": {"on_each_member's_sign": {"agree": 3, "disagree": 0}, "on_each_pair's_order": {"agree": 0, "disagree": 0, "too_close_to_tell": 3}, "mean_difference": -23.0, "mean_absolute_difference_as_percent_of_the_mean_size": 4.2, "mean_absolute_difference_in_changes_between_members_as_percent_of_their_mean_size": null}, "PBEsol against r²SCAN+rVV10": {"on_each_member's_sign": {"agree": 3, "disagree": 0}, "on_each_pair's_order": {"agree": 0, "disagree": 0, "too_close_to_tell": 3}, "mean_difference": -9.67, "mean_absolute_difference_as_percent_of_the_mean_size": 1.8, "mean_absolute_difference_in_changes_between_members_as_percent_of_their_mean_size": null}}}]}